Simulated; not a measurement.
{"material": "amorphous SiO₂/largely crystalline HfO₂ with an oxide layer of Ho, at 3.6×10¹⁴ cations/cm²", "family": "thinner and thicker dipole layers between amorphous silica and largely crystalline hafnia", "design": {"dopant": "Ho", "codopant": null, "share": 50, "cations": 4}, "added_cations_1e14_per_cm2": {"Ho": 3.63}, "method": "Learned potentials made this structure. NEP89 quenched the two films, and PET-MAD relaxed them, and then, with every mass set to 25 u, melted the middle of the stack at 5000 K, held it at 3200 K for 4.5 ps, cooled it to 1400 K in 9 ps and then to 100 K, and relaxed it. r²SCAN in our DFT code at 500 eV (PAW, Γ point, dipole correction) then relaxed it for up to 12 steps, towards 0.12 eV/Å. Atoms tagged 0 stayed where the potentials put them, and those tagged 2 moved as one body. The undoped stacks' and crystalline oxides' values were calculated beforehand in our DFT code, with the same PAW files. A threshold shift is the vacuum step of a blank, which is the same stack with a layer of HfO₂, less this stack's. The learned potential is poor for open 4f shells, so it melted Y in place of Ho, and only the DFT relaxation tells the two apart. There Ho is trivalent, with its 4f electrons held in the core, so their levels are left out of the gap. The blank's layer has as many cations as this one. What HSE06 adds to the blank is taken from a blank with eight. No cell was tested for whether bonds still join the silica to the hafnia.", "check_against_measurements": "At this dose the method failed its check. With La, Al and Y, mean shifts from the blank were 0.165 V off, where predicting no shift gives 0.166, though the three came out in the measured order. From the stack with no layer, which wasn't the check's zero, they were 0.05 V off. The measured values were interpolated or scaled from other doses, and the other elements and quantities are unchecked at this one. No measured shift was compared for Ho.", "limits": "There is no silicon channel, gate metal or fixed charge, and the layer was put at the interface by hand. The potentials have no explicit long-range electrostatics. PET-MAD's energies favour large dipoles more than r²SCAN's do, so it probably exaggerates differences between layers. The slab's free faces can set its gap. The melt's height is fixed by an assumed volume for each oxide, which the added thickness mostly repeats.", "note": "This is one small glass. Its step scatters from glass to glass by 0.6 to 1.2 V, depending on the layer, so only the mean of many is a prediction. A state's shares are as our DFT code divides it among the atoms, and another division would give other shares.", "caution": "Some of these results are doubtful; see the notes after them.", "zero_of_the_shifts": "The blank only adds HfO₂ to HfO₂, which should shift nothing, yet its vacuum step lies 0.21 ± 0.05 V from that of the stack with no layer, for an unknown cause. So the zero of these shifts is unsure by about that much, and those from the blank were mostly more negative than the measured ones. This layer's mean shift is negative from the blank and positive from the stack with no layer, so the calculation doesn't show which way it moves a threshold.", "threshold_shift_of_all_cells_V": {"mean": -0.063, "standard_error": 0.062, "cells": 128, "mean_from_the_stack_with_no_layer": 0.15}, "r2SCAN": {"vacuum_step_hafnia_less_silica_eV": -2.037, "slab_gap_eV": 4.191, "highest_filled_state_shares": {"Si": 0.04, "O": 0.96, "Hf": 0.0, "Ho": 0.0}, "lowest_empty_state_shares": {"Si": 0.01, "O": 0.43, "Hf": 0.52, "Ho": 0.04}, "threshold_shift_V": 0.699, "largest_force_left_eV_per_angstrom": 0.106, "dopants": {"Ho": {"effective_coordination_number": 4.77, "oxygen_bond_angstrom": 2.236, "share_of_its_oxygens_on_Si": 0.71, "share_of_its_oxygens_on_Hf": 0.47}}, "Si_O_Si_bridges": 41, "oxygens_on_one_Si": 14, "O_O_bonds": 0}, "structure_from_the_learned_potentials": {"cell_angstrom": [10.5, 10.5, 28.0], "elements": "Si O O O O Si Si O O O Si O Si O O Si Si O Si Si O O O O O O O Si O O Si O O O O O O O Si O Si Si O O Si O Si O O O O Si O O O O Si O O O Si O O Si O O Si O O Si Si Si O O O O Hf O O Hf Hf O O O O O Hf O O O O O Hf O O O Hf O O O O O O Hf O O Hf Hf Hf O O O O O Hf O O Hf Hf Hf O O Hf O O Hf O O O O Hf Hf O O Hf O Hf O Hf Hf O Hf Hf O O O O O O Ho Ho O Ho Ho", "tags": "1111101001001000110101010100110100111100100110101001001000011110010110111121112112111211121211222122111121221212211111122222212121221122221222221111111111", "positions_angstrom": [[9.117, 3.426, 15.218], [2.528, 8.469, 14.135], [2.854, 8.689, 10.752], [0.514, 9.8, 15.001], [8.914, 2.798, 13.724], [1.683, 9.349, 5.983], [9.455, 6.083, 9.677], [3.358, 4.165, 8.579], [4.925, 0.256, 5.74], [5.032, 3.208, 15.933], [9.61, 0.079, 6.167], [5.833, 0.377, 8.207], [3.344, 1.994, 11.316], [0.012, 7.313, 8.859], [5.95, 8.423, 5.411], [5.747, 9.278, 8.477], [8.603, 2.922, 9.986], [2.209, 3.115, 11.466], [7.364, 8.308, 6.255], [6.281, 2.714, 12.205], [2.105, 6.207, 7.826], [0.0, 4.19, 12.284], [8.967, 1.576, 5.989], [7.54, 3.874, 15.625], [4.511, 8.769, 7.532], [5.374, 8.749, 9.936], [7.072, 8.589, 7.838], [4.584, 9.181, 5.938], [9.542, 2.087, 11.127], [2.792, 0.583, 11.959], [1.116, 0.447, 8.288], [4.682, 2.542, 11.959], [8.209, 4.13, 6.679], [3.106, 8.949, 5.26], [0.839, 9.448, 12.334], [2.159, 5.439, 12.856], [7.177, 2.99, 10.857], [6.613, 1.238, 12.874], [8.014, 2.541, 6.911], [8.266, 6.064, 8.58], [0.932, 8.761, 13.804], [0.682, 6.831, 7.454], [0.907, 7.991, 6.376], [0.778, 1.837, 13.408], [6.118, 0.499, 14.235], [1.533, 2.036, 8.273], [6.547, 2.71, 16.245], [8.243, 2.182, 8.483], [1.498, 5.245, 10.251], [2.145, 10.183, 7.295], [6.48, 2.259, 6.503], [1.901, 9.894, 11.17], [10.131, 0.107, 7.725], [10.202, 5.732, 6.798], [6.33, 3.974, 13.215], [7.892, 6.78, 6.086], [8.597, 5.654, 7.03], [3.987, 2.076, 7.313], [8.492, 9.428, 5.847], [9.216, 6.554, 11.182], [1.52, 4.552, 11.73], [3.82, 6.451, 9.826], [9.421, 4.329, 9.766], [5.31, 1.259, 6.944], [0.48, 10.253, 5.289], [3.615, 1.734, 9.769], [3.064, 2.584, 8.511], [1.191, 10.474, 9.849], [4.814, 7.545, 12.105], [2.675, 5.5, 9.146], [4.231, 7.805, 10.657], [10.114, 2.586, 12.595], [3.94, 2.604, 18.578], [6.927, 2.494, 17.804], [2.005, 9.301, 20.927], [6.821, 1.37, 15.423], [7.173, 9.194, 16.642], [5.352, 5.436, 16.967], [9.004, 9.301, 20.925], [3.749, 9.287, 17.379], [1.936, 6.832, 18.609], [3.756, 8.975, 22.739], [5.163, 8.176, 16.407], [2.349, 0.324, 16.813], [0.265, 0.136, 18.743], [2.001, 1.329, 20.725], [0.297, 4.194, 17.407], [0.528, 5.337, 19.097], [3.704, 5.343, 19.034], [5.504, 4.05, 20.925], [0.232, 2.642, 18.763], [9.005, 4.053, 20.928], [5.528, 6.638, 18.559], [5.541, 10.442, 17.252], [3.754, 1.282, 22.679], [0.253, 6.534, 22.69], [3.756, 10.414, 21.209], [9.151, 5.291, 17.361], [7.255, 6.533, 22.685], [2.006, 4.053, 20.924], [8.974, 8.052, 16.69], [7.337, 0.376, 19.181], [3.681, 0.112, 19.061], [5.524, 1.254, 18.717], [0.257, 3.723, 22.738], [7.049, 7.981, 18.303], [5.504, 7.829, 22.315], [0.254, 10.416, 21.21], [5.906, 5.152, 14.79], [7.253, 3.724, 22.74], [2.045, 2.97, 16.914], [0.254, 8.977, 22.738], [9.002, 1.33, 20.728], [9.548, 2.582, 16.543], [3.73, 4.176, 17.353], [1.959, 8.206, 16.973], [0.152, 7.363, 13.964], [9.031, 1.406, 18.438], [8.808, 6.769, 18.513], [9.004, 7.83, 22.316], [9.006, 6.581, 20.731], [3.756, 6.533, 22.687], [5.504, 2.578, 22.315], [5.502, 1.328, 20.729], [0.254, 1.283, 22.682], [2.03, 1.539, 18.457], [7.253, 8.974, 22.74], [3.791, 7.875, 18.792], [5.502, 6.576, 20.731], [6.764, 9.515, 14.578], [9.004, 2.578, 22.314], [2.003, 7.83, 22.319], [2.041, 5.487, 16.944], [7.177, 5.568, 19.162], [0.255, 5.168, 21.216], [5.505, 9.3, 20.923], [3.755, 5.167, 21.214], [7.255, 1.282, 22.686], [0.064, 9.244, 17.097], [7.255, 5.165, 21.213], [2.003, 6.581, 20.734], [2.005, 2.578, 22.311], [7.256, 10.416, 21.212], [3.754, 3.724, 22.739], [0.123, 7.871, 18.665], [8.796, 0.0, 17.036], [7.17, 6.499, 14.255], [4.506, 0.218, 14.332], [10.194, 4.636, 15.09], [2.24, 0.778, 14.575], [9.094, 6.018, 13.237], [4.201, 6.106, 14.617], [4.858, 8.208, 14.07], [2.039, 6.263, 14.767]]}, "structure_after_r2SCAN": {"cell_angstrom": [10.5, 10.5, 28.0], "elements": "Si O O O O Si Si O O O Si O Si O O Si Si O Si Si O O O O O O O Si O O Si O O O O O O O Si O Si Si O O Si O Si O O O O Si O O O O Si O O O Si O O Si O O Si O O Si Si Si O O O O Hf O O Hf Hf O O O O O Hf O O O O O Hf O O O Hf O O O O O O Hf O O Hf Hf Hf O O O O O Hf O O Hf Hf Hf O O Hf O O Hf O O O O Hf Hf O O Hf O Hf O Hf Hf O Hf Hf O O O O O O Ho Ho O Ho Ho", "tags": "1111101001001000110101010100110100111100100110101001001000011110010110111121112112111211121211222122111121221212211111122222212121221122221222221111111111", "positions_angstrom": [[9.284, 3.448, 15.04], [2.686, 8.53, 13.939], [2.924, 8.646, 10.733], [0.682, 9.826, 14.85], [9.028, 2.745, 13.602], [1.683, 9.349, 5.983], [9.479, 6.083, 9.648], [3.358, 4.165, 8.579], [4.925, 0.256, 5.74], [5.206, 3.262, 15.694], [9.61, 0.079, 6.167], [5.833, 0.377, 8.207], [3.434, 1.988, 11.252], [0.012, 7.313, 8.859], [5.95, 8.423, 5.411], [5.747, 9.278, 8.477], [8.662, 2.947, 9.921], [2.255, 3.071, 11.328], [7.364, 8.308, 6.255], [6.355, 2.759, 12.085], [2.105, 6.207, 7.826], [0.082, 4.172, 12.204], [8.967, 1.576, 5.989], [7.727, 3.946, 15.422], [4.511, 8.769, 7.532], [5.414, 8.748, 9.939], [7.072, 8.589, 7.838], [4.584, 9.181, 5.938], [9.599, 2.083, 11.024], [2.923, 0.558, 11.9], [1.116, 0.447, 8.288], [4.736, 2.598, 11.915], [8.209, 4.13, 6.679], [3.106, 8.949, 5.26], [0.902, 9.484, 12.228], [2.346, 5.278, 12.84], [7.232, 3.068, 10.752], [6.708, 1.26, 12.674], [8.014, 2.541, 6.911], [8.266, 6.064, 8.58], [1.073, 8.777, 13.666], [0.682, 6.831, 7.454], [0.907, 7.991, 6.376], [0.894, 1.814, 13.265], [6.274, 0.521, 14.049], [1.533, 2.036, 8.273], [6.725, 2.777, 15.998], [8.243, 2.182, 8.483], [1.526, 5.294, 10.27], [2.145, 10.183, 7.295], [6.48, 2.259, 6.503], [2.007, 9.884, 11.102], [10.131, 0.107, 7.725], [10.202, 5.732, 6.798], [6.455, 4.015, 13.087], [7.892, 6.78, 6.086], [8.597, 5.654, 7.03], [3.987, 2.076, 7.313], [8.492, 9.428, 5.847], [9.248, 6.543, 11.154], [1.607, 4.507, 11.691], [3.865, 6.428, 9.777], [9.499, 4.339, 9.698], [5.31, 1.259, 6.944], [0.48, 10.253, 5.289], [3.687, 1.701, 9.716], [3.064, 2.584, 8.511], [1.248, 10.469, 9.828], [4.915, 7.436, 12.038], [2.675, 5.5, 9.146], [4.298, 7.754, 10.62], [10.215, 2.558, 12.473], [4.16, 2.68, 18.331], [7.112, 2.567, 17.551], [2.245, 9.396, 20.661], [6.994, 1.425, 15.199], [7.422, 9.226, 16.408], [5.61, 5.454, 16.756], [9.244, 9.396, 20.66], [3.985, 9.357, 17.151], [2.175, 6.907, 18.359], [3.995, 9.07, 22.474], [5.412, 8.177, 16.249], [2.573, 0.38, 16.571], [0.501, 0.219, 18.498], [2.241, 1.424, 20.46], [0.51, 4.256, 17.182], [0.744, 5.425, 18.845], [3.933, 5.433, 18.772], [5.744, 4.144, 20.66], [0.456, 2.719, 18.538], [9.245, 4.148, 20.663], [5.766, 6.736, 18.285], [5.784, 10.477, 17.021], [3.994, 1.377, 22.414], [0.493, 6.629, 22.424], [3.996, 10.509, 20.943], [9.366, 5.352, 17.114], [7.494, 6.628, 22.419], [2.245, 4.148, 20.658], [9.213, 8.094, 16.457], [7.564, 0.462, 18.925], [3.908, 0.194, 18.801], [5.749, 1.32, 18.457], [0.497, 3.818, 22.473], [7.304, 8.065, 18.089], [5.744, 7.924, 22.05], [0.493, 10.511, 20.944], [6.06, 5.239, 14.619], [7.493, 3.818, 22.475], [2.252, 3.037, 16.684], [0.493, 9.072, 22.473], [9.242, 1.424, 20.463], [9.725, 2.619, 16.363], [3.942, 4.243, 17.116], [2.196, 8.261, 16.735], [0.33, 7.365, 13.83], [9.254, 1.473, 18.19], [9.048, 6.829, 18.267], [9.244, 7.924, 22.05], [9.245, 6.675, 20.466], [3.996, 6.628, 22.422], [5.744, 2.672, 22.049], [5.742, 1.423, 20.463], [0.494, 1.378, 22.416], [2.255, 1.616, 18.205], [7.492, 9.069, 22.474], [4.02, 7.967, 18.569], [5.742, 6.671, 20.466], [6.941, 9.549, 14.361], [9.244, 2.673, 22.049], [2.243, 7.925, 22.054], [2.245, 5.545, 16.713], [7.408, 5.654, 18.901], [0.495, 5.263, 20.951], [5.745, 9.394, 20.658], [3.995, 5.262, 20.948], [7.495, 1.377, 22.42], [0.286, 9.302, 16.899], [7.495, 5.26, 20.948], [2.243, 6.675, 20.469], [2.244, 2.673, 22.046], [7.496, 10.511, 20.946], [3.994, 3.819, 22.474], [0.365, 7.949, 18.446], [9.014, 0.043, 16.81], [7.318, 6.604, 14.134], [4.67, 0.201, 14.193], [10.371, 4.638, 14.891], [2.408, 0.751, 14.359], [9.234, 6.05, 13.176], [4.358, 6.204, 14.521], [5.032, 8.256, 13.925], [2.227, 6.334, 14.612]]}, "notes_on_the_results": {"known_limit": "Where our DFT code holds a lanthanide's 4f shell in the core, it uses pslibrary's PAW files with an added f projector. That projector was set by agreement with VASP, so a repeat in VASP isn't wholly independent. "}, "run_times": ["melt and quench of 2 cells with the learned potential PET-MAD, 64 runs (154 atoms): 1,901 to 5,498 s each on 4 vCPUs (AMD EPYC, Intel Xeon).", "r²SCAN relaxation in our DFT code, 128 runs (154 atoms): 103 to 530 s each on 16 vCPUs (AMD EPYC, Intel Xeon).", "HSE06 single point in our DFT code, 4 runs (154 atoms): 610 to 1,066 s each on 16 vCPUs (AMD EPYC, Intel Xeon)."]}